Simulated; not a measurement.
{"formula": "Te", "space_group": "C2/m", "property": "plasma frequency and Fermi velocity", "method": {"name": "r²SCAN+rVV10", "program": "The DFT code and BoltzTraP2 26.3.1", "known_error": "In our tests on 28 metals, its plasma frequencies missed the measured ones by 13% in the median and were mostly too high, most of all in the magnets Fe and FeSn, at 1.7 and 2.6 times the measured."}, "caution": "Some of these results are doubtful; see the notes after them.", "values": {"plasma_frequency_eV": null, "rms_fermi_velocity_1e5_m_per_s": null, "resistivity_times_mean_free_path_1e-16_ohm_m2": null}, "structure": {"cell": {"a": 7.538, "b": 4.272, "c": 5.968, "beta": 90.81}, "sites": [["Te", "2a", 0, 0, 0], ["Te", "4i", 0.3119, 0, 0.3381]], "relaxed_in": "r²SCAN+rVV10", "starting_structure": "a calculated one from the Materials Project"}, "ground_state": {"method": "r²SCAN+rVV10", "program": "dft", "energy_above_hull_meV_per_atom": 57, "magnetic_order": "none"}, "notes_on_the_results": {"notes": ["BoltzTraP2 interpolated the bands from 1504 irreducible k-points. The sums over the Fermi surface are at 300 K, without spin–orbit coupling. The plasma frequency is Drude's, unscreened. All electrons are taken to have one mean free path λ, which isn't calculated. Correlations that make electrons heavier are left out. The figures below failed a check, so they are only a guide, and aren't given as values.", "The plasma frequency is 2.03 eV along b, 1.91 at 30° from c and 1.51 at 30° from the normal to the bc plane, with a root mean square of 1.83. The root-mean-square velocity is 5.67 × 10⁵ m/s.", "The resistivity times λ is 78.4 × 10⁻¹⁶ Ω m² along b, 86.3 at 32° from c and 126 at 32° from the normal to the bc plane, with a harmonic mean of 92.9.", "These figures aren't settled: between the two densest k-meshes that were used, the lowest, the middle and the highest plasma frequency differ by 0.29, 0.22 and 0.38 eV, and their root mean square by 16%.", "These figures fail our check of the slopes at some points, where the interpolated ones are about 31% too shallow.", "The remaining notes are on the crystal's structure and ground state.", "The crystal lies 57 meV per atom above another structure of this formula, a measured one (COD 9008580) in space group P3_221, whose strongest bonds, judged by their lengths, form chains.", "Spin–orbit coupling takes the ground state's density of states at the Fermi level from 0.16 to 0.20 per eV per atom."]}, "run_times": {"this_property": ["r²SCAN+rVV10 single point with band energies, 3 runs (3 atoms, 480 k-points): from 9 s to 15 s (both of those: bands at 320 k-points) on 4 vCPUs (AMD EPYC), summing to 37 s.", "r²SCAN+rVV10 single point with band energies, 2 runs (3 atoms, 480 k-points): 6 s (bands at 584 k-points) and 13 s (bands at 1,504 k-points) on 16 vCPUs (AMD EPYC).", "BoltzTraP2, band interpolation and Boltzmann transport, 3 runs (3 atoms, 6 bands): from 12 s (216 irreducible k-points) to 17 s (1,504 irreducible k-points) on 4 vCPUs (Intel Xeon), summing to 42 s.", "Together these used 10 vCPU-minutes."]}}